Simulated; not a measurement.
{"formula": "GaS", "space_group": "R3m", "property": "spin–orbit splittings at the band edges", "method": {"name": "r²SCAN with spin–orbit coupling", "program": "dft", "known_error": "In our tests on 11 semiconductors with no atom heavier than tellurium, r²SCAN's split-off energies were typically 5% under the measured ones (in Carrier and Wei, arXiv:cond-mat/0403409), while its gaps are usually too narrow, and its spin splittings have had only one test against measurement (Sakano et al., arXiv:1205.3005)."}, "notes": ["The bands, and so the gap, were made self-consistent with spin–orbit coupling, with no atom moved.", "Coordinates of k are in the reciprocal axes of the conventional cell.", "The remaining notes are on the crystal's structure and ground state.", "The gap in r²SCAN+rVV10 is typically 20 to 30% too narrow, by our tests."], "values": {"r²SCAN_gap_without_the_coupling_eV": 1.91, "r²SCAN_gap_with_the_coupling_eV": 1.9, "valence_top_at": "zone-boundary point k = (0, 0, 1.5)", "conduction_bottom_at": "zone-boundary point k = (0.5, 0, 0.5)", "valence_spin_splitting_meV": 0, "valence_spin_splitting_coefficient_α_eV_Å": "under 0.05", "conduction_spin_splitting_meV": 0, "conduction_spin_splitting_coefficient_α_eV_Å": "under 0.05"}, "measured": ["Measured on GaS (3-layer polytype, R3m): band gap 2.53 eV (nanostructure, optical)."], "structure": {"cell": {"a": 3.58, "c": 23.282}, "sites": [["Ga", "3a", 0, 0, 0], ["Ga", "3a", 0, 0, 0.1047], ["S", "3a", 0, 0, 0.2874], ["S", "3a", 0, 0, 0.484]], "relaxed_in": "r²SCAN+rVV10", "starting_structure": "a calculated one from the Alexandria database"}, "ground_state": {"method": "r²SCAN+rVV10", "program": "dft", "energy_above_hull_meV_per_atom": 0, "magnetic_order": "none"}, "notes_on_the_results": {"notes": ["Without the coupling, neither edge is a threefold level that lies clear of the other bands, so no split-off energy is given.", "Spins at the valence edge: the band's two branches lie within 1 meV of each other. Near the zone-boundary point k = (0, 0, 1.5) they have no splitting that is linear in k, or one with a coefficient under 0.05 eV Å.", "Spins at the conduction edge: the band's two branches lie within 1 meV of each other. Near the zone-boundary point k = (0.5, 0, 0.5) they have no splitting that is linear in k, or one with a coefficient under 0.05 eV Å."]}, "run_times": {"this_property": ["r²SCAN single point, 2 runs (4 atoms): 5 s (100 k-points) and 6 s (512 k-points) on 4 vCPUs (AMD EPYC).", "r²SCAN single point with band energies, 2 runs (4 atoms, 100 k-points): 5 s (bands at 25 k-points) and 9 s (bands at 94 k-points) on 4 vCPUs (AMD EPYC).", "r²SCAN+SOC single point with band energies (4 atoms, 100 k-points, with a search for the band edges over many further k-points): 20 s on 4 vCPUs (AMD EPYC).", "Together these used 3.0 vCPU-minutes."]}}